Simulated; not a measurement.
{"formula": "V6Ge2B", "space_group": "P-62m", "property": "electric field gradients and quadrupole couplings", "method": {"name": "r²SCAN", "program": "dft", "known_error": "In our tests on 74 crystals, none a known magnet or with a U, 83 quadrupole couplings lay typically 10% from the measured ones, but small ones can be far off, and in four salts with nearly degenerate d orbitals Fe's Mössbauer splittings were mostly 1.6 to 3 times too large."}, "notes": ["The gradients are for atoms at rest. Vzz is the tensor's principal value of largest size. A coupling is the size of eQVzz/h, for the isotope's tabulated quadrupole moment Q (Stone, IAEA, INDC(NDS)-0833, 2021). A site's number counts its element's sites in the structure's order."], "caution": "Some of these results are doubtful; see the notes after them.", "values": {"sites": {"V1": {"Vzz_1e21_V_per_m2": -2.18, "asymmetry": 0.32, "isotope": "51V", "quadrupole_coupling_size_MHz": 2.74, "highest_NQR_line_MHz": 0.582}, "V2": {"Vzz_1e21_V_per_m2": 3.03, "asymmetry": 0.17, "isotope": "51V", "quadrupole_coupling_size_MHz": 3.8, "highest_NQR_line_MHz": 0.813}, "Ge": {"Vzz_1e21_V_per_m2": 11.5, "asymmetry": 0.01, "isotope": "73Ge", "quadrupole_coupling_size_MHz": 54.5, "highest_NQR_line_MHz": 9.09}, "B": {"Vzz_1e21_V_per_m2": -0.11, "asymmetry": 0.04, "Vzz_axis": "along c", "isotope": "11B", "quadrupole_coupling_size_MHz": 0.11, "highest_NQR_line_MHz": 0.055}}}, "structure": {"cell": {"a": 6.589, "c": 3.051}, "sites": [["V", "3f", 0.2395, 0, 0], ["V", "3g", 0.6408, 0, 0.5], ["Ge", "2c", "1/3", "2/3", 0], ["B", "1b", 0, 0, 0.5]], "relaxed_in": "r²SCAN", "starting_structure": "a calculated one from the Open Quantum Materials Database"}, "ground_state": {"method": "r²SCAN", "program": "dft", "energy_above_hull_meV_per_atom": 49, "magnetic_order": "antiferromagnetic", "kind_of_order_is_decided_in_this_method": false}, "notes_on_the_results": {"notes": ["By Löwdin's projections, B's p orbital along the axis of Vzz holds 0.93 electrons, and the two across it 1.00 each on average. These counts move charge from anions to cations, so they compare only between sites with like neighbours, and to about 0.03 electron. In our tests an imbalance of under 0.2 electron followed the gradient poorly.", "At V1, V2 and Ge, a coarser mesh of k-points may change the gradient by up to a quarter, or by 0.04 × 10²¹ V/m² where it is small.", "The gradients are those of the magnetic state, whose order, uneven filling of the orbitals or slight distortion can give a site a gradient or an asymmetry that the structure's symmetry forbids. Where it makes a site's atoms differ, the largest is given. Vzz runs from −2.18 to −2.07 at V1. An NQR line leaves out the hyperfine field of that order, which would split it.", "The remaining notes are on the crystal's structure and ground state.", "The magnetic order is undecided, since the lowest states are too close to rank with confidence. DFT often gives a metal weak moments that the real one lacks, so this one's may not be real."]}, "run_times": {"this_property": ["r²SCAN single point with electric field gradients, 2 runs (18 atoms, spin-polarised): 1.9 min (384 k-points) and 2.4 min (784 k-points) on 16 vCPUs (AMD EPYC).", "r²SCAN single point (18 atoms, 512 k-points, spin-polarised): 2.2 min on 16 vCPUs (AMD EPYC).", "Together these used 1.7 vCPU-hours."]}}